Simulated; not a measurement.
{"formula": "Sr6Ir(CN2)2N3", "space_group": "P2_12_12", "property": "band gap and magnetic moments under pressure", "method": {"name": "r²SCAN, from cells of slightly less and more volume with the shape and atoms relaxed, at 0 K", "program": "dft", "known_error": "In our tests of r²SCAN on nine mostly stiff crystals without moments, the gap's dE/d ln V was on average 1.0 eV from the measured one and its dE/dP 7 meV per GPa, though a soft crystal's error per GPa can be many times that, and those tests say nothing of a magnet's slopes."}, "notes": ["The slopes leave out spin–orbit coupling, which can change them.", "The remaining notes are on the crystal's structure and ground state.", "With spin–orbit coupling a gap in r²SCAN is usually too narrow, so it needn't be nearer the real one than the gap without.", "The magnetic orders were compared without spin–orbit coupling, which is strong on Ir, and can change which is lowest.", "r²SCAN can choose the wrong magnetic order, or give one to a crystal that really has none."], "caution": "Some of these results are doubtful; see the notes after them.", "structure": {"cell": {"a": 9.947, "b": 14.644, "c": 3.866}, "sites": [["Sr", "4c", 0.0698, 0.3898, 0.4423], ["Sr", "4c", 0.0938, 0.836, 0.9918], ["Sr", "4c", 0.2444, 0.5591, 0.9437], ["Ir", "2a", 0, 0, 0.5196], ["C", "4c", 0.2287, 0.2212, 0.6825], ["N", "2b", 0, 0.5, 0.9366], ["N", "4c", 0.1348, 0.2483, 0.8619], ["N", "4c", 0.1691, 0.6948, 0.4689], ["N", "4c", 0.1772, 0.9444, 0.5266]], "relaxed_in": "r²SCAN", "starting_structure": "a guess, made by putting other elements into another crystal's structure, and relaxing or resizing it with learned potentials"}, "values": {"gap_slope_with_pressure_meV_per_GPa": -5.9, "gap_slope_with_log_volume_eV": 0.37, "least_direct_gap_slope_with_log_volume_eV": 0.26, "log_moment_slope_with_log_volume": 0.21, "hydrostatic_bulk_modulus_GPa": 63.4}, "ground_state": {"method": "r²SCAN", "program": "dft", "energy_above_hull_meV_per_atom": 0, "band_gap_eV": 1.08, "band_gap_with_spin_orbit_eV": 0.95, "magnetic_order": "antiferromagnetic"}, "notes_on_the_results": {"notes": ["With 2% less and more volume (steps of 0.02 in ln V), and the shape and atoms relaxed, in the same magnetic order, the pressure changes by +1.33 and −1.21 GPa, which is a bulk modulus of 63.4 GPa. Each 1% of volume changes a by 0.23%, b by 0.36% and c by 0.40%.", "The r²SCAN gap changes by −9 meV when squeezed and by +6 meV when stretched, so dE/d ln V is 0.37 eV and dE/dP is −5.9 meV per GPa.", "The least direct gap changes by −6 meV when squeezed and by +5 meV when stretched, so its dE/d ln V is 0.26 eV and its dE/dP is −4.1 meV per GPa.", "The integral of the spin density's size, which is 0.13 μB per atom, changes by −0.42% when squeezed and by +0.41% when stretched, so d ln m/d ln V is 0.21.", "A slope of under 1 eV in the volume is within the method's error, so even its sign is unsure.", "The remaining notes are on the crystal's structure and ground state.", "The ground state's band edges weren't searched for again with spin–orbit coupling, so its gap with that may be too wide.", "Without a U, the gap in r²SCAN of a compound with moments on an open d shell can be several times too narrow."]}, "run_times": {"this_property": ["r²SCAN relaxation in a fixed cell, 6 runs (64 atoms, 36 k-points, spin-polarised): from 1.8 min (3 steps) to 3.0 min (6 steps) on 16 vCPUs (AMD EPYC), summing to 14 min.", "r²SCAN single point with band energies, 3 runs (64 atoms, 36 k-points, bands at 20 k-points, spin-polarised): 91 s to 1.8 min each on 16 vCPUs (AMD EPYC), summing to 4.9 min.", "Together these used 5.1 vCPU-hours."]}}